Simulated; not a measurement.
{"formula": "BP", "space_group": "F-43m", "property": "the elastic constants, and the bulk, shear and Young's moduli", "method": {"name": "small strains, starting from the crystal as relaxed in r²SCAN", "program": "our DFT code", "run_in": "r²SCAN", "as_run": ["Our DFT code strained the relaxed crystal, in r²SCAN."], "in_general": "The cell is strained slightly along each independent direction, its atoms are relaxed, and the elastic constants are read from the stresses, in the ground state's own method and magnetic order. The moduli are Hill's means for a dense polycrystal at 0 K. They say how a perfect crystal gives at first, and nothing of when it yields or breaks. Our DFT code, VASP or ABINIT gives the forces and stresses, and our own scripts fit the constants to them. Outside our DFT code they also relax the atoms, and they correct VASP's stress for its cutoff."}, "notes": ["Our DFT code strained the relaxed crystal, in r²SCAN."], "structure": {"cell": {"a": 4.537}, "sites": [["B", "4a", 0, 0, 0], ["P", "4c", 0.25, 0.25, 0.25]], "relaxed_in": "r²SCAN", "starting_structure": "a measured one from the Crystallography Open Database"}, "values": {"bulk_modulus_in_GPa": 169, "shear_modulus_in_GPa": 174, "Young's_modulus_in_GPa": 388}, "notes_on_the_results": {"notes": ["Elastic constants in GPa (atoms relaxed under strains of about 1%): C₁₁ = 361, C₁₂ = 73.5, C₄₄ = 197.", "A polycrystal, by Hill's mean: bulk modulus 169 GPa, shear modulus 174 GPa, Young's modulus 388 GPa, Poisson's ratio 0.12."]}, "run_times": {"this_calculation": ["Our DFT code, r²SCAN relaxation in a fixed cell for the elastic constants, 2 runs (2 atoms, 9×9×9 k-mesh, 3 steps): 5 s each on 4 vCPUs (Intel Xeon)."]}}